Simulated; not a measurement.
{"formula": "YbS", "space_group": "Fm-3m", "property": "relaxed structure and ground state", "method": {"name": "revPBE+D3", "program": "dft", "in_general": "The crystal is relaxed with density functional theory in a plane-wave PAW code, using revPBE+D3, with spin. That is revPBE, a GGA functional, with the D3(BJ) correction for dispersion forces. DFT starts from a learned potential's guess (PET-MAD or PET-OMat) where that lies near the starting structure, and from the starting structure too where the guess goes far. A few collinear magnetic orders are tried wherever a moment survives, and the relaxation keeps the starting symmetry unless such an order lowers it. All this is at 0 K, for perfectly ordered crystals, without zero-point energy, spin–orbit coupling or a Hubbard U."}, "notes": ["Yb's 4f electrons are in the valence. Functionals often place such levels poorly, and we haven't tested revPBE+D3 on them."], "structure": {"cell": {"a": 5.466}, "sites": [["Yb", "4a", 0, 0, 0], ["S", "4b", 0.5, 0.5, 0.5]], "relaxed_in": "revPBE+D3", "starting_structure": "a measured one from the Crystallography Open Database", "before_relaxation": {"space_group": "Fm-3m", "cell": {"a": 5.677}, "sites": [["Yb", "4a", 0, 0, 0], ["S", "4b", 0.5, 0.5, 0.5]]}}, "values": {"volume_Å3_per_atom": 20.42, "density_g_per_cm3": 8.34, "formation_energy_eV_per_atom": -2.307, "band_gap_eV": 0.0, "magnetic_order": "none"}, "measured": ["Measured at an unlisted temperature: a = 5.677 Å (Valence Instab. Relat. Narrow-Band Phenom., Proc. Int. Conf., page 61, 1977; COD 1538573). The relaxed volume is 10.7% smaller."], "notes_on_the_results": {"notes": ["Relaxed YbS: space group Fm-3m, 2 atoms in the primitive cell, 20.42 Å³ per atom, 8.34 g/cm³", "Neighbours: Yb has 6 S at 2.73 Å [YbS₆ octahedron]. S has 6 Yb at 2.73 Å. The shortest Yb–Yb distance is 3.87 Å.", "Formation energy: −2.307 eV per atom, from fcc Yb (space group Fm-3m) and orthorhombic S₈ (space group Fddd).", "Magnetism: no moments. No lower state came from starting with parallel spins.", "Band gap (revPBE+D3): none, so it is a metal. The density of states at the Fermi level, averaged over about 0.1 eV, is 0.53 per eV per atom."]}, "run_times": {"this_calculation": ["revPBE+D3 single point, 4 runs (2 atoms): from 1 s (11×11×11 k-mesh, light settings) to 4 s (11×11×11 k-mesh, spin-polarised, light settings) on 4 vCPUs (Intel Xeon), summing to 9 s.", "revPBE+D3 relaxation, 2 runs (2 atoms): 6 s (12×12×12 k-mesh, 5 steps) and 9 s (17×17×17 k-mesh, 4 steps) on 4 vCPUs (Intel Xeon).", "revPBE+D3 single point with band energies (2 atoms, 10×10×10 k-mesh, bands at 177 k-points): 2 s on 4 vCPUs (Intel Xeon).", "s-dftd3, D3 dispersion energies at several volumes (2 atoms): 1 s on 4 vCPUs (AMD EPYC).", "Together these used 1.8 vCPU-minutes."]}}